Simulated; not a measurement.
{"formula": "NiCr5S8", "space_group": "P-1", "property": "magnetic ground state among collinear orders", "method": {"name": "r²SCAN", "program": "dft", "known_error": "On metals of V to Ni other than oxides and halides in our tests, it told rightly whether a magnet has a net moment or is an antiferromagnet in 82 of 96, made strong magnets' net moments 14% too large on average, and gave moments to 13 of 22 that have no magnetic order. Its competing phases and elements may have used any of our builds. Put on one zero, their energies agreed within 0.13 meV per atom in nine of ten, but about one magnetic run in fifty ended in another state."}, "notes": ["The moments are spins alone, and a site's is that within a sphere whose radius is about 0.4 of its atom's shortest bond.", "A label such as Cr1 counts that element's sites, in the structure's order.", "The polarisation is averaged over about 0.1 eV.", "Without a U, r²SCAN can turn an insulating sulfide or selenide with moments into a metal, as r²SCAN did GaV₄S₈ in our tests, though most such metals had no gap in HSE06 either.", "r²SCAN can give a metal moments that are too large, or that the real one lacks, and can choose the wrong order.", "r²SCAN's large moments on Cr made several metals' volumes over 5% too large in our tests."], "caution": "Some of these results are doubtful; see the notes after them.", "values": {"magnetic_order": "ferrimagnetic", "kind_of_order_is_decided_in_this_method": false, "net_moment_μB_per_formula_unit": 14.0, "magnetisation_T": 0.7, "site_moments_μB": {"Ni": -1.18, "Cr1": 3.04, "Cr2": 2.81, "Cr3": 2.8, "S1": -0.12, "S2": -0.1, "S3": -0.1, "S4": -0.1}, "spin_polarisation_at_fermi_level_percent": 100, "whole_band_gap_of_the_insulating_spin_eV": 1.39, "list_of_orders": [{"order": "the ground state's order (spins opposed in all of the Cr2–Ni pairs at 2.91 Å, none of the Cr1–Cr3 pairs at 2.97 Å, none of the Cr3–Cr3 pairs at 3.61 Å, all of the Cr3–Ni pairs at 4.31 Å, all of the Cr2–Ni pairs at 4.35 Å and all of the Cr3–Ni pairs at 4.56 Å)", "energy_meV_per_magnetic_atom": -47}, {"order": "spins opposed in all of the Cr2–Ni pairs at 2.91 Å, half of the Cr1–Cr3 pairs at 2.97 Å, all of the Cr3–Cr3 pairs at 3.61 Å, half of the Cr3–Ni pairs at 4.31 Å, all of the Cr2–Ni pairs at 4.35 Å and half of the Cr3–Ni pairs at 4.56 Å", "energy_meV_per_magnetic_atom": -38}, {"order": "spins opposed in all of the Cr2–Ni pairs at 2.91 Å, all of the Cr1–Cr3 pairs at 2.97 Å, none of the Cr3–Cr3 pairs at 3.61 Å, none of the Cr3–Ni pairs at 4.31 Å, all of the Cr2–Ni pairs at 4.35 Å and none of the Cr3–Ni pairs at 4.56 Å", "energy_meV_per_magnetic_atom": -33}, {"order": "parallel spins", "energy_meV_per_magnetic_atom": 0}]}, "structure": {"cell": {"a": 6.543, "b": 6.64, "c": 6.909, "alpha": 104.99, "beta": 105.44, "gamma": 116.29}, "sites": [["Ni", "1a", 0, 0, 0], ["Cr", "1b", 0, 0, 0.5], ["Cr", "2i", 0.2461, 0.7236, 0.9949], ["Cr", "2i", 0.2527, 0.7203, 0.4908], ["S", "2i", 0.1976, 0.4466, 0.16], ["S", "2i", 0.1963, 0.4496, 0.6632], ["S", "2i", 0.2901, 0.022, 0.8264], ["S", "2i", 0.2871, 0.0242, 0.3289]], "relaxed_in": "r²SCAN", "starting_structure": "a calculated one from the Materials Project"}, "ground_state": {"method": "r²SCAN", "program": "dft", "energy_above_hull_meV_per_atom": 13}, "notes_on_the_results": {"notes": ["By their coarse meshes of k-points, the list's energies can be several meV off.", "The magnetic order is undecided, since the lowest states are too close to rank with confidence. One of them has a net moment of 8.0 μB per formula unit, and the values are for another. Spins are opposed in all of the Cr2–Ni pairs at 2.93 Å and in none of the Cr1–Cr3 pairs at 2.98 Å.", "This is the lowest state found from 44 collinear starts. The list's distances and energies, per Ni or Cr atom, are from rougher runs with fewer k-points, on the structure relaxed from parallel spins. With the two compared states relaxed and with the full k-points, this state lies 51 meV per Ni or Cr atom below parallel spins. The list leaves out further states, from −32 up.", "It is a half-metal, with its gap in the minority spin."]}}